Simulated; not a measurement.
{"series": "RuO3(OH)* → RuO4* + H*, on the clean faces of conductors", "what_changes": "the face", "about": "These values are gathered from the members' own records, and the series may have further members that aren't given here. A pair of members is compared in the methods that have both. The methods disagree on it if two put it in opposite orders, each by more than any stated margin, and it's otherwise too close to tell if one is within that margin. Signs are counted likewise. A percentage is null where the mean size is within the margin. Agreement between methods doesn't show that they're right.", "quantities": [{"quantity": "the reaction's energy, in eV", "methods_and_checks": ["Plane-wave PAW DFT. rev-vdW-DF2 made the structures and vibrations, from starts that learned potentials proposed, and r²SCAN+rVV10, optB88-vdW and RPBE are single points on those structures. optB88-vdW is close kin to rev-vdW-DF2, so their agreement shows little, and RPBE has no dispersion, so it binds large fragments too weakly. A star marks what is adsorbed. Each fragment is alone in its cell on a clean face, where a film that grows is crowded and rough. Energies are electronic, with no zero-point energy unless they say so. Against 9 binding energies of H, O and small molecules on Ru, Rh and Ir, derived from measurements, the mean absolute error was 0.33 eV (29% of the mean size) in rev-vdW-DF2, 0.49 (43%) in r²SCAN+rVV10, 0.33 (29%) in optB88-vdW and 0.29 (25%) in RPBE. In rev-vdW-DF2, all of them were too strong. RPBE's error is mostly that of NH₃ and two alkanes, which it binds too weakly or not at all. In rev-vdW-DF2, 7 differences between them of over 0.2 eV (0.61 on average) were 25% off, and 100% had the right sign. So rev-vdW-DF2 missed our pass mark (0.2 eV and 25%, with differences under 50% off and 85% right in sign). Trends between faces are barely tested. No measured case had a halogen, a precursor or a large ligand, or was on Mo or a compound. In all 26 whole reactions that were checked against tabulated enthalpies (of metal halides, carbonyls and RuO₄), all four methods put the way from the gaseous precursor to the film too far uphill, by a mean 1.6 to 1.9 eV a molecule (47% to 57% of the mean size). Their spread doesn't show this error, and how it's shared among the steps is unknown."], "members": [{"member": "CsCl-type RuSi(110)", "rev-vdW-DF2": 0.45, "r²SCAN+rVV10": 0.45, "optB88-vdW": 0.45, "RPBE": 0.57}, {"member": "Ru(0001)", "rev-vdW-DF2": 0.1, "r²SCAN+rVV10": 0.18, "optB88-vdW": 0.12, "RPBE": -0.01}, {"member": "Ru(10-11)", "rev-vdW-DF2": -0.2, "r²SCAN+rVV10": -0.19, "optB88-vdW": -0.16, "RPBE": -0.17}, {"member": "Ru(10-15)", "rev-vdW-DF2": -0.13, "r²SCAN+rVV10": -0.13, "optB88-vdW": -0.1, "RPBE": -0.1}, {"member": "RuAl(100)", "note": "RuO4* moves an atom of the slab by 0.77 Å, so it doesn't simply lie on the face as that was cut.", "rev-vdW-DF2": 0.25, "r²SCAN+rVV10": 0.68, "optB88-vdW": 0.0, "RPBE": 0.54}, {"member": "RuAl(110)", "rev-vdW-DF2": -0.68, "r²SCAN+rVV10": -0.78, "optB88-vdW": -0.72, "RPBE": -0.29}], "agreement": {"margin": 0.05, "all methods but RPBE": {"on_each_member's_sign": {"agree": 5, "disagree": 0, "too_close_to_tell": 1}, "on_each_pair's_order": {"agree": 13, "disagree": 2}}, "all methods": {"on_each_member's_sign": {"agree": 4, "disagree": 0, "too_close_to_tell": 2}, "on_each_pair's_order": {"agree": 13, "disagree": 2}}, "r²SCAN+rVV10 against rev-vdW-DF2": {"on_each_member's_sign": {"agree": 6, "disagree": 0}, "on_each_pair's_order": {"agree": 14, "disagree": 1}, "mean_difference": 0.07, "mean_absolute_difference_as_percent_of_the_mean_size": 34.3, "mean_absolute_difference_in_changes_between_members_as_percent_of_their_mean_size": 40.1}, "optB88-vdW against rev-vdW-DF2": {"on_each_member's_sign": {"agree": 5, "disagree": 0, "too_close_to_tell": 1}, "on_each_pair's_order": {"agree": 14, "disagree": 1}, "mean_difference": -0.0333, "mean_absolute_difference_as_percent_of_the_mean_size": 21.0, "mean_absolute_difference_in_changes_between_members_as_percent_of_their_mean_size": 23.2}, "RPBE against rev-vdW-DF2": {"on_each_member's_sign": {"agree": 5, "disagree": 0, "too_close_to_tell": 1}, "on_each_pair's_order": {"agree": 14, "disagree": 0, "too_close_to_tell": 1}, "mean_difference": 0.125, "mean_absolute_difference_as_percent_of_the_mean_size": 53.6, "mean_absolute_difference_in_changes_between_members_as_percent_of_their_mean_size": 46.6}}}, {"quantity": "the barrier, as the rise from the reactants to the highest of them, the top and the products, in eV", "methods_and_checks": ["Plane-wave PAW DFT. rev-vdW-DF2 made the structures and vibrations, from starts that learned potentials proposed, and r²SCAN+rVV10, optB88-vdW and RPBE are single points on those structures. optB88-vdW is close kin to rev-vdW-DF2, so their agreement shows little, and RPBE has no dispersion, so it binds large fragments too weakly. A star marks what is adsorbed. Each fragment is alone in its cell on a clean face, where a film that grows is crowded and rough. Energies are electronic, with no zero-point energy unless they say so. Against 15 barriers of small molecules on Ru, Rh, Ir and NiAl, derived from measurements (three are those of functionals that match molecular beams, one of them RPBE), the mean absolute error was 0.41 eV (46% of the mean size) in rev-vdW-DF2, 0.50 (55%) in r²SCAN+rVV10, 0.35 (39%) in optB88-vdW and 0.16 (18%) in RPBE. On average rev-vdW-DF2 put the 7 from the gas 0.56 eV (77%) too low, the 5 splittings on the surface 0.29 eV (31%) too low and the 3 recombinations 0.28 eV (22%) too high. In rev-vdW-DF2, 29 differences between them of over 0.2 eV (0.87 on average) were 58% off, and 86% had the right sign. So rev-vdW-DF2 missed our pass mark (0.2 eV and 25%, with differences under 50% off and 85% right in sign). RPBE met it. Trends between faces are barely tested. No measured case had a halogen, a precursor or a large ligand, or was on Mo or a silicide. In all 26 whole reactions that were checked against tabulated enthalpies (of metal halides, carbonyls and RuO₄), all four methods put the way from the gaseous precursor to the film too far uphill, by a mean 1.6 to 1.9 eV a molecule (47% to 57% of the mean size). Their spread doesn't show this error, and how it's shared among the steps is unknown."], "members": [{"member": "CsCl-type RuSi(110)", "rev-vdW-DF2": 1.38, "r²SCAN+rVV10": 1.26, "optB88-vdW": 1.5, "RPBE": 1.75}, {"member": "Ru(0001)", "rev-vdW-DF2": 0.92, "r²SCAN+rVV10": 1.01, "optB88-vdW": 0.97, "RPBE": 0.97}, {"member": "Ru(10-11)", "r²SCAN+rVV10": 1.28, "optB88-vdW": 1.34, "RPBE": 1.46}, {"member": "Ru(10-15)", "rev-vdW-DF2": 1.0, "r²SCAN+rVV10": 1.08, "optB88-vdW": 1.07, "RPBE": 1.08}, {"member": "RuAl(100)", "note": "RuO4* moves an atom of the slab by 0.77 Å, so it doesn't simply lie on the face as that was cut.", "rev-vdW-DF2": 1.39, "r²SCAN+rVV10": 1.65, "optB88-vdW": 1.32, "RPBE": 1.74}, {"member": "RuAl(110)", "rev-vdW-DF2": 0.9, "r²SCAN+rVV10": 0.97, "optB88-vdW": 0.88, "RPBE": 1.25}]}]}